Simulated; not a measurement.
{"formula": "Zr6CoGa2", "space_group": "P-62m", "property": "magnetic ground state among collinear orders", "method": {"name": "r²SCAN", "program": "dft", "known_error": "On metals of V to Ni other than oxides and halides in our tests, it told rightly whether a magnet has a net moment or is an antiferromagnet in 82 of 96, made strong magnets' net moments 14% too large on average, and gave moments to 13 of 22 that have no magnetic order."}, "notes": ["The moments are spins alone, and a site's is that within a sphere whose radius is about 0.4 of its atom's shortest bond.", "A label such as Zr1 counts that element's sites, in the structure's order.", "Moments that are too large can reverse the polarisation's sign, as they do in iron.", "r²SCAN puts the magnetic metals Cr, Fe and Co too low in energy beside many of their compounds, so one that has been made can seem unstable, most of all where that element is among its competing phases.", "In our tests r²SCAN made most magnetic metals' net moments too large, a few by over half. A weak moment can be several times too large, and even a large one may not be real."], "caution": "Some of these results are doubtful; see the notes after them.", "values": {"magnetic_order": "ferromagnetic", "kind_of_order_is_decided_in_this_method": false, "net_moment_μB_per_formula_unit": 1.27, "magnetisation_T": 0.083, "site_moments_μB": {"Zr1": 0.1, "Zr2": 0.06, "Co": 0.11}, "spin_polarisation_at_fermi_level_percent": -10, "list_of_orders": [{"order": "parallel spins", "energy_meV_per_magnetic_atom": -2.5}, {"order": "no moments", "energy_meV_per_magnetic_atom": 0}]}, "structure": {"cell": {"a": 7.829, "c": 3.363}, "sites": [["Zr", "3f", 0.4049, 0, 0], ["Zr", "3g", 0.7523, 0, 0.5], ["Co", "1a", 0, 0, 0], ["Ga", "2d", "1/3", "2/3", 0.5]], "relaxed_in": "r²SCAN", "starting_structure": "a calculated one from the Materials Project"}, "ground_state": {"method": "r²SCAN", "program": "dft", "energy_above_hull_meV_per_atom": 11}, "notes_on_the_results": {"notes": ["By their coarse meshes of k-points, the list's energies can be several meV off.", "The polarisation is averaged over about 0.1 eV, and is negative since it favours the minority spin.", "The magnetic order is undecided, since the lowest states are too close to rank with confidence. One of them has no moments, and the values are for another. DFT often gives a metal weak moments that the real one lacks, so this one's may not be real.", "This is the lowest state found from five collinear starts. The list's distances and energies, per Zr or Co atom, are from rougher runs with fewer k-points, on the structure relaxed from parallel spins. With the two compared states relaxed and with the full k-points, the best other state lies 2.1 meV per Zr or Co atom higher."]}}